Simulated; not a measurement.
{"reaction": "[Co(H₂O)₆]²⁺ + C₆H₄O₂²⁻ ⇌ [Co(C₆H₄O₂)(H₂O)₄] + 2 H₂O", "what": "Binding of C₆H₄O₂²⁻, to give Co(II) with 1 × catecholate, at a net charge of 0", "ligand": {"name": "catecholate", "as_a_neutral_molecule": "C₆H₆O₂", "SMILES_without_its_movable_protons,_and_with_its_donors_numbered": "[O-:1]c1ccccc1[O-:2]"}, "about": "An equilibrium in water at 25 °C and infinite dilution, of the sort that decides what wet etches, cleans and polishes dissolve and keep in solution. A complex here has one central atom, and is given in its lowest form found, with whatever number of bound waters that has. Ions and ligands are crossed to fill series, so many of these species would really precipitate, polymerise or react further, or form too slowly to be seen, and none of that is considered.", "series": ["Binding of C₆H₄O₂²⁻, to give M(II) with 1 × catecholate, at a net charge of 0", "Binding of L, with a charge of −2, to give Co(II) with 1 × L, at a net charge of 0", "Binding of C₆H₄O₂²⁻, to give Co(II) with n × catecholate, at a net charge of +2 − 2n"], "method": {"solvent": "There are two models of the water, both inside a continuum. The fuller one gives each solute 12 explicit outer waters, beyond any that are bound to its centre. The other has no outer waters. The continuum has no hydrogen bonds, and hydrates small or highly charged ions too weakly, so without outer waters a reaction that neutralises charge is often too favourable by many powers of ten.", "structures": "The learned potential OrbMol-v2, with a cheap continuum and corrections from DFT, searched the number of bound waters, the donors, the protons' places, the shape and the conformation. The lowest forms were then relaxed in B3LYP-D4 by PySCF, in C-PCM water with SMD's radii, with def2-SVP on H to F, def2-TZVP on heavier atoms (less the main groups' f functions), and diffuse functions on N, chalcogens and halogens. They were ranked by their free energy in ωB97M-V, the main method, less 8 kJ/mol for each bound water, which is our estimate of its gain from outer waters. The lowest was given outer waters, as were any close second and any likely form with one or two more bound waters, which may last only among outer ones. The lowest of those was then taken, by that method and the potential's vibrations, or by DFT's own where those were in doubt. It's used in every method. The model with no outer waters uses the form from which that cluster was begun, which needn't be its own lowest. Except under its clusters, a species is described below as it is with no outer waters.", "outer_waters": "The learned potential searched about 250 arrangements of the outer waters on that form, and B3LYP-D4 relaxed the whole of the likeliest cluster in which the solute keeps its protons and ligands. Its vibrations are from one-sided differences of DFT's forces, less the potential's estimate of their anharmonic error. A solute X has the chemical potential of X(H₂O)₁₂, less that of (H₂O)₁₂ at a twelfth of the liquid's concentration. One minimum so stands for the liquid's many arrangements. Bound waters may come off as it relaxes, which leaves more than 12 outer ones, and those further ones are subtracted at water's own chemical potential. The solute's conformation isn't searched again among the waters, so it may keep an inner hydrogen bond that they would really open. A free ligand, or an ion with only water's ligands, usually has the mean of two or three independent searches. Any CCSD(T) value with outer waters is ωB97M-V's, plus what CCSD(T) changes in the reaction without them, in which each proton is for this counted as H₃O⁺ less H₂O. There is none if a species has another form among the waters.", "free_energies": "All methods share the terms for nuclear motion: a rigid rotor with B3LYP-D4's unscaled harmonic vibrations, from differences of its forces, with Grimme's free-rotor entropy for modes under about 100 cm⁻¹. Small imaginary wavenumbers, which waters' nearly free turns often give, count as real. The terms include the spin's multiplicity and the symmetry number, which for a complex and its clusters is that of its donors on the nearest ideal polyhedron, halved if it's chiral and its ligand isn't. A linear complex has the whole molecule's, if that is larger. Other forms, conformers and orbital degeneracy aren't counted. Solutes are at 1 mol/L, and water is the pure liquid.", "energies": "Final energies are single points by PySCF, in the def2-TZVPD basis with density fitting, in SMD's continuum of water at 25 °C, with SMD18's radii for Br and I and at least 2 Å for each metal. Elements past Kr have def2's scalar-relativistic core potentials, and there is no other relativity, no spin–orbit coupling and no counterpoise correction. The second continuum is C-PCM, with 1.2 times the van der Waals radii (1.32 Å for H, and at least 2.4 Å for metals) and no surface tensions. The values in a vacuum are on the same structures. There most ions with two or more negative charges don't bind their last electrons, which only the basis holds in. Open shells are unrestricted. Several fillings of the centre's open shell were tried where its levels lie close.", "water": "With outer waters, a water molecule's chemical potential is the step from (H₂O)₁₂ to (H₂O)₁₃, by the means of about 16 searches of each. Without them, it's that of one molecule in the continuum, at 55.34 mol/L.", "properties": "Charges, spins and Wiberg's bond orders are of ωB97M-V's orbitals in SMD, in intrinsic atomic orbitals that are built on the free atoms' Hartree–Fock orbitals. The frontier levels are that calculation's too, where the lowest empty one is often a diffuse state, and the dipole is about the centre of mass.", "tests": "Of 464 species that were searched again with twice the starts, 13 came out over 14 kJ/mol lower with outer waters, which is 2.5 powers of ten in a constant, and 13 as much higher. The largest fall was 25 kJ/mol. Of 925 searches of outer waters on ions that had several, 1 ended over 25 kJ/mol above their middle one, or the lower of two. Such a stray is left out, but wouldn't be noticed in a complex with a ligand, which nearly always has only one. In 189 reactions with no outer waters, ωB97M-V/def2-QZVPPD was 2.9 kJ/mol from the main method on average (4.2% of their free energies' mean size). In 189 reactions with no outer waters, ωB97M-V by Psi4 was 0.9 kJ/mol from the main method on average (1.3% of their free energies' mean size).", "runs": "The runs below include those on rival forms, whose warnings needn't apply to the forms that are used."}, "results": [{"model": "with 12 outer waters", "equation": "[Co(H₂O)₆]²⁺ + C₆H₄O₂²⁻ ⇌ [Co(C₆H₄O₂)(H₂O)₄] + 2 H₂O", "known_error": "Against 553 binding constants that were measured, or follow from measured constants, ωB97M-V's values with 12 outer waters were 2.5 powers of ten off on average (50% of their mean size), with a mean error of +1.8. The other methods' average misses were: PBE0-D3(BJ) 3.3, r²SCAN-D4 2.9, CCSD(T) 2.5 (on 131). Between like-charged cases that differ only in the ion or the ligand, the 2741 changes were off by 67% of their measured mean size, and 92% of the 1754 of a power of ten or more had the right sign. Within one oxidation state, the 2708 changes were off by 67% of their measured mean size, and 92% of the 1736 of a power of ten or more had the right sign. The check of ωB97M-V, whose marks were 2 powers of ten, 50% and 85%, was missed. For the 172 with a ligand that we class, like this one, as binding by two donors, the mean error was +2.3, with a standard deviation of 1.8. For the 77 with this case's charges, the mean error was +2.1, with a standard deviation of 2.1. For the 52 with this ion, the mean error was +2.8, with a standard deviation of 2.4. For the 9 with this ligand, the mean error was +2.7, with a standard deviation of 2.2.", "scatter": "Independent searches of one solute's outer waters scatter by about 6 kJ/mol, which here is a standard deviation of about 1.3 in the value.", "log₁₀ K of binding": {"ωB97M-V": 16.3, "PBE0-D3(BJ)": 16.1, "r²SCAN-D4": 15.6}, "agreement": "The 3 methods agree in sign, and span 0.7, or 4% of ωB97M-V's value. They share the structures and the model of the water, whose errors aren't in that spread."}, {"model": "with no outer waters", "equation": "[Co(H₂O)₆]²⁺ + C₆H₄O₂²⁻ ⇌ [Co(C₆H₄O₂)(H₂O)₄] + 2 H₂O", "known_error": "Against 553 binding constants that were measured, or follow from measured constants, ωB97M-V's values with no outer waters were 9.3 powers of ten off on average (185% of their mean size), with a mean error of +9.3. The other methods' average misses were: PBE0-D3(BJ) 10.0, r²SCAN-D4 10.1, LC-ωPBE-D3(BJ) 10.4, CCSD(T) 9.1 (on 188). Between like-charged cases that differ only in the ion or the ligand, the 2741 changes were off by 121% of their measured mean size, and 93% of the 1754 of a power of ten or more had the right sign. Within one oxidation state, the 2708 changes were off by 120% of their measured mean size, and 93% of the 1736 of a power of ten or more had the right sign. The check of ωB97M-V, whose marks were 2 powers of ten, 50% and 85%, was missed. For the 172 with a ligand that we class, like this one, as binding by two donors, the mean error was +9.8, with a standard deviation of 4.6. For the 77 with this case's charges, the mean error was +10.2, with a standard deviation of 3.4. For the 52 with this ion, the mean error was +7.8, with a standard deviation of 5.1. For the 9 with this ligand, the mean error was +15.7, with a standard deviation of 6.3.", "log₁₀ K of binding": {"ωB97M-V": 23.9, "PBE0-D3(BJ)": 23.8, "r²SCAN-D4": 24.7, "LC-ωPBE-D3(BJ)": 24.8}, "agreement": "The 4 methods agree in sign, and span 1.0, or 4% of ωB97M-V's value. They share the structures and the model of the water, whose errors aren't in that spread.", "in_another_continuum": {"ωB97M-V in C-PCM": 32.8}}], "free_energy's_parts_kJ_per_mol": {"ωB97M-V energy in a vacuum": -1659.9, "ωB97M-V SMD solvation": 1538.6, "B3LYP-D4 nuclear motion, with spin and symmetry": -15.3, "total with no outer waters": -136.6, "ωB97M-V change to the model with outer waters": 43.5, "total with 12 outer waters": -93.1}, "species": [{"species": "[Co(H₂O)₆]²⁺", "spin": "quartet", "spins_tried": ["quartet"], "ωB97M-V_⟨S²⟩": 3.754, "coordination_number": 6, "shape": "octahedral", "bonds_to_the_centre": [{"donor": "H₂O", "B3LYP-D4_lengths_Å": [2.112, 2.113, 2.113, 2.126, 2.126, 2.126], "ωB97M-V_bond_orders": [0.16, 0.16, 0.16, 0.16, 0.16, 0.16]}], "ωB97M-V_charges_e": {"Co": 1.44, "H₂O, on average": 0.09}, "ωB97M-V_spin_on_the_centre": 2.8, "most_positive_proton": {"on": "O", "ωB97M-V_charge_e": 0.436, "B3LYP-D4_bond_length_Å": 0.971}, "ωB97M-V_levels_eV": {"highest filled": -10.672, "lowest empty": 0.311}, "ωB97M-V_dipole_D": 8.37, "ωB97M-V_SMD_solvation_energy_kJ_per_mol": -928.8, "B3LYP-D4_zero_point_energy_kJ_per_mol": 384.8, "B3LYP-D4_symmetric_stretch_of_the_bonds_to_the_centre_cm⁻¹": 346, "symmetry_number": 24, "searched": {"relaxations by the learned potential": 396, "constitutions ranked by DFT": 13, "forms that DFT began to relax": 12}, "other_forms": [{"form": "[Co(H₂O)₅]²⁺", "spin": "quartet", "shape": "trigonal bipyramidal", "donors": {"H₂O": 5}, "free_energy_above_it_with_no_outer_waters_kJ_per_mol": {"ωB97M-V": 27.5, "PBE0-D3(BJ)": 23.6, "r²SCAN-D4": 29.8, "LC-ωPBE-D3(BJ)": 21.7}}], "its_clusters_with_outer_waters": [{"hydrogen_bonds_given_to_the_outer_waters": 12, "hydrogen_bonds_taken_from_them": 6, "ωB97M-V_charge_on_them_e": 0.52, "B3LYP-D4_bonds_to_the_centre_Å": {"H₂O": [2.138, 2.142, 2.143, 2.153, 2.156, 2.156]}, "ωB97M-V_chemical_potential_less_that_with_no_outer_waters_kJ_per_mol": -12.3}, {"hydrogen_bonds_given_to_the_outer_waters": 12, "hydrogen_bonds_taken_from_them": 3, "ωB97M-V_charge_on_them_e": 0.63, "B3LYP-D4_bonds_to_the_centre_Å": {"H₂O": [2.072, 2.134, 2.137, 2.148, 2.15, 2.172]}, "ωB97M-V_chemical_potential_less_that_with_no_outer_waters_kJ_per_mol": -23.4}, {"hydrogen_bonds_given_to_the_outer_waters": 12, "hydrogen_bonds_taken_from_them": 4, "ωB97M-V_charge_on_them_e": 0.59, "B3LYP-D4_bonds_to_the_centre_Å": {"H₂O": [2.073, 2.13, 2.151, 2.156, 2.162, 2.167]}, "ωB97M-V_chemical_potential_less_that_with_no_outer_waters_kJ_per_mol": -14.9}]}, {"species": "C₆H₄O₂²⁻", "spin": "singlet", "ωB97M-V_most_negative_donor's_charge_e": -0.92, "ωB97M-V_levels_eV": {"highest filled": -6.271, "lowest empty": 1.374}, "ωB97M-V_dipole_D": 12.17, "ωB97M-V_SMD_solvation_energy_kJ_per_mol": -926.7, "B3LYP-D4_zero_point_energy_kJ_per_mol": 218.0, "symmetry_number": 2, "searched": {"relaxations by the learned potential": 132, "constitutions ranked by DFT": 1, "forms that DFT began to relax": 3}, "its_clusters_with_outer_waters": [{"hydrogen_bonds_given_to_the_outer_waters": 0, "hydrogen_bonds_taken_from_them": 6, "ωB97M-V_charge_on_them_e": -0.68, "ωB97M-V_chemical_potential_less_that_with_no_outer_waters_kJ_per_mol": -67.7}, {"hydrogen_bonds_given_to_the_outer_waters": 0, "hydrogen_bonds_taken_from_them": 6, "ωB97M-V_charge_on_them_e": -0.68, "ωB97M-V_chemical_potential_less_that_with_no_outer_waters_kJ_per_mol": -67.4}, {"hydrogen_bonds_given_to_the_outer_waters": 0, "hydrogen_bonds_taken_from_them": 6, "ωB97M-V_charge_on_them_e": -0.65, "ωB97M-V_chemical_potential_less_that_with_no_outer_waters_kJ_per_mol": -65.4}]}, {"species": "[Co(C₆H₄O₂)(H₂O)₄]", "spin": "quartet", "spins_tried": ["quartet"], "ωB97M-V_⟨S²⟩": 3.755, "coordination_number": 6, "shape": "octahedral", "opposite_each_other": ["H₂O and H₂O", "H₂O and phenolic O of C₆H₄O₂", "H₂O and phenolic O of C₆H₄O₂"], "bonds_to_the_centre": [{"donor": "phenolic O of C₆H₄O₂", "B3LYP-D4_lengths_Å": [2.014, 2.022], "ωB97M-V_bond_orders": [0.25, 0.25]}, {"donor": "H₂O", "B3LYP-D4_lengths_Å": [2.172, 2.176, 2.188, 2.248], "ωB97M-V_bond_orders": [0.13, 0.13, 0.14, 0.12]}], "ωB97M-V_charges_e": {"Co": 1.39, "C₆H₄O₂": -1.68, "H₂O, on average": 0.07}, "ωB97M-V_spin_on_the_centre": 2.77, "most_positive_proton": {"on": "O", "ωB97M-V_charge_e": 0.43, "B3LYP-D4_bond_length_Å": 0.97}, "ωB97M-V_levels_eV": {"highest filled": -6.999, "lowest empty": 0.555}, "ωB97M-V_dipole_D": 19.25, "ωB97M-V_SMD_solvation_energy_kJ_per_mol": -255.3, "B3LYP-D4_zero_point_energy_kJ_per_mol": 479.2, "symmetry_number": 2, "searched": {"relaxations by the learned potential": 704, "constitutions ranked by DFT": 83, "forms that DFT began to relax": 26}, "other_forms": [{"form": "[Co(C₆H₄O₂)(H₂O)₃]", "spin": "quartet", "shape": "trigonal bipyramidal", "donors": {"phenolic O of C₆H₄O₂": 2, "H₂O": 3}, "free_energy_above_it_with_no_outer_waters_kJ_per_mol": {"ωB97M-V": -0.8, "PBE0-D3(BJ)": -4.9, "r²SCAN-D4": 0.7, "LC-ωPBE-D3(BJ)": -6.7}}, {"form": "[Co(C₆H₅O₂)(OH)(H₂O)₂]", "spin": "quartet", "shape": "trigonal bipyramidal", "donors": {"phenolic O of C₆H₅O₂": 1, "phenolic OH of C₆H₅O₂": 1, "OH": 1, "H₂O": 2}, "the_ligands'_movable_protons_are_on": {"phenolic O, bound to the centre": 1}, "free_energy_above_it_with_no_outer_waters_kJ_per_mol": {"ωB97M-V": 14.4, "PBE0-D3(BJ)": 11.3, "r²SCAN-D4": 16.6, "LC-ωPBE-D3(BJ)": 5.1}}], "B3LYP-D4_harmonic_wavenumbers_cm⁻¹": "18 38 64 82 86 102 110 116 125 130 133 154 161 189 199 226 253 260 292 304 318 350 366 393 429 469 476 501 504 519 522 534 583 608 614 750 761 794 860 872 929 970 1042 1105 1140 1228 1282 1287 1351 1467 1507 1574 1577 1579 1588 1603 1612 3150 3155 3166 3180 3756 3756 3758 3759 3830 3832 3834 3836", "B3LYP-D4_atoms_Å": "Co 0.000 0.000 0.000; O 0.464 -1.743 -0.895; C 0.163 -2.754 -0.073; C 0.169 -4.099 -0.475; C -0.144 -5.130 0.427; C -0.469 -4.822 1.751; C -0.481 -3.482 2.176; C -0.172 -2.436 1.291; O -0.162 -1.150 1.655; H 0.425 -4.330 -1.515; H -0.133 -6.170 0.087; H -0.714 -5.618 2.460; H -0.733 -3.232 3.211; O 2.035 0.757 0.271; O 0.095 1.099 -1.871; O -0.528 1.799 1.105; O -2.190 -0.291 -0.413; H 0.092 2.066 -1.799; H 2.359 0.606 1.174; H -1.469 1.854 1.334; H -2.642 -0.594 0.391; H -2.653 0.525 -0.664; H -0.325 2.641 0.667; H 2.674 0.301 -0.301; H -0.605 0.888 -2.509", "forms_compared_with_outer_waters": {"about": "Each is from its own search, and as DFT left it. Their free energies are by ωB97M-V and the learned potential's vibrations, and are unsure by about 10 kJ/mol. ", "forms": [{"form": "[Co(C₆H₄O₂)(H₂O)₄]", "spin": "quartet", "shape": "octahedral", "donors": {"phenolic O of C₆H₄O₂": 2, "H₂O": 4}, "free_energy_kJ_per_mol": 0}, {"form": "[Co(C₆H₄O₂)(H₂O)₃]", "spin": "quartet", "shape": "trigonal bipyramidal", "donors": {"phenolic O of C₆H₄O₂": 2, "H₂O": 3}, "free_energy_kJ_per_mol": 32}]}, "its_clusters_with_outer_waters": [{"hydrogen_bonds_given_to_the_outer_waters": 8, "hydrogen_bonds_taken_from_them": 5, "ωB97M-V_charge_on_them_e": 0.08, "B3LYP-D4_bonds_to_the_centre_Å": {"phenolic O of C₆H₄O₂": [2.069, 2.07], "H₂O": [2.149, 2.16, 2.164, 2.198]}, "ωB97M-V_chemical_potential_less_that_with_no_outer_waters_kJ_per_mol": -58.3}], "the_first_cluster's_B3LYP-D4_atoms_Å": "Co 0.000 0.000 0.000; O 0.475 -1.955 -0.479; C 0.163 -2.787 0.528; C 0.356 -4.175 0.451; C 0.031 -5.009 1.533; C -0.490 -4.459 2.706; C -0.684 -3.071 2.802; C -0.361 -2.225 1.733; O -0.528 -0.889 1.793; H 0.763 -4.594 -0.473; H 0.188 -6.088 1.451; H -0.747 -5.101 3.552; H -1.088 -2.629 3.716; O 2.003 0.355 0.738; O 0.536 0.704 -2.012; O -0.453 2.038 0.507; O -1.981 -0.321 -0.797; H -0.023 1.478 -2.252; H 2.355 -0.457 1.185; H -1.320 2.139 0.970; H -2.531 -0.984 -0.318; H -2.557 0.464 -0.941; H -0.561 2.549 -0.323; H 2.598 0.497 -0.034; H 0.277 -0.045 -2.600; O -3.452 2.009 -1.063; H -4.377 2.037 -1.349; H -3.449 2.186 -0.091; O 0.222 0.113 4.090; H 0.504 1.029 3.951; H -0.043 -0.232 3.179; O -1.083 2.914 -2.075; H -2.025 2.713 -1.868; H -1.072 3.767 -2.534; O 2.978 -1.898 1.952; H 2.754 -1.830 2.913; H 2.409 -2.611 1.618; O -3.511 -2.150 0.635; H -2.874 -2.856 0.830; H -3.492 -1.584 1.440; O -2.968 -0.276 2.586; H -2.912 -0.292 3.567; H -2.030 -0.489 2.293; O -2.965 2.204 1.598; H -3.225 2.869 2.252; H -3.051 1.313 2.043; O -2.241 -0.250 5.288; H -2.504 0.532 5.796; H -1.329 -0.052 4.963; O 2.277 -1.614 4.589; H 2.967 -1.171 5.107; H 1.558 -0.941 4.485; O 3.320 0.470 -1.714; H 2.416 0.702 -2.012; H 3.300 -0.518 -1.697; O -0.030 -1.780 -3.091; H 0.066 -2.018 -2.128; H -0.972 -1.894 -3.286; O 2.960 -2.257 -1.412; H 2.025 -2.178 -1.064; H 2.878 -2.761 -2.235"}], "run_times": ["a search by a learned potential (OrbMol-v2, with a cheap continuum), with single points by B3LYP-D4 in C-PCM water in PySCF, 6 runs (3 to 28 atoms): 18 to 1,693 s each on 8 vCPUs (AMD EPYC, Intel Xeon).", "relaxation of the likeliest forms by B3LYP-D4 in C-PCM water, in PySCF, 3 runs (22 atoms): 512 to 1,046 s each on 8 vCPUs (AMD EPYC, Intel Xeon).", "a search by a learned potential (OrbMol-v2, with a cheap continuum), with single points and forces by B3LYP-D4 in C-PCM water in PySCF, 3 runs (22 to 28 atoms): 264 to 2,053 s each on 8 vCPUs (AMD EPYC, Intel Xeon).", "relaxation of the likeliest forms by B3LYP-D4 in C-PCM water, in PySCF, 2 runs (3 to 12 atoms): 17 to 85 s each on 4 vCPUs (AMD EPYC).", "vibrations by B3LYP-D4 in C-PCM water, in PySCF, 2 runs (3 to 12 atoms): 5 to 221 s each on 4 vCPUs (AMD EPYC).", "def2-TZVPD single points in PySCF, in four functionals in SMD water, and in ωB97M-V also in C-PCM and a vacuum, 13 runs (3 to 25 atoms): 11 to 2,126 s each on 4 vCPUs (AMD EPYC, Intel Xeon).", "vibrations by B3LYP-D4 in C-PCM water, in PySCF, 6 runs (16 to 25 atoms): 251 to 1,057 s each on 16 vCPUs (AMD EPYC, Intel Xeon).", "a search of outer waters by a learned potential (OrbMol-v2, with a cheap continuum), 8 runs (48 to 61 atoms): 810 to 1,416 s each on 32 vCPUs (AMD EPYC, Intel Xeon).", "relaxation with outer waters by B3LYP-D4 in C-PCM water, in PySCF, 6 runs (48 to 55 atoms): 545 to 1,806 s each on 16 vCPUs (AMD EPYC, Intel Xeon).", "vibrations with outer waters by B3LYP-D4 in C-PCM water, in PySCF, 20 runs (48 to 61 atoms): 985 to 2,653 s each on 32 vCPUs (AMD EPYC, Intel Xeon).", "def2-TZVPD single points in PySCF, in three functionals in SMD water, 6 runs (48 to 55 atoms): 778 to 1,709 s each on 16 vCPUs (AMD EPYC, Intel Xeon).", "relaxation of the likeliest forms by B3LYP-D4 in C-PCM water, in PySCF, 4 runs (25 to 28 atoms): 1,427 to 2,832 s each on 16 vCPUs (AMD EPYC).", "def2-TZVPD single points in PySCF, in four functionals in SMD water, and in ωB97M-V also in C-PCM and a vacuum, 3 runs (28 atoms): 1,001 to 1,230 s each on 8 vCPUs (AMD EPYC, Intel Xeon).", "relaxation with outer waters by B3LYP-D4 in C-PCM water, in PySCF, 2 runs (58 to 61 atoms): 1,614 to 1,887 s each on 32 vCPUs (AMD EPYC, Intel Xeon).", "def2-TZVPD single points in PySCF, in three functionals in SMD water, 2 runs (58 to 61 atoms): 1,514 to 1,689 s each on 32 vCPUs (AMD EPYC, Intel Xeon)."]}